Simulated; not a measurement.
{"formula": "Ce5Si3", "space_group": "I4/mcm", "property": "magnetic ground state among collinear orders", "method": {"name": "r²SCAN", "program": "dft", "known_error": "On compounds of Ce, Yb and the actinides in our tests, it told rightly whether a magnet has a net moment or is an antiferromagnet in 29 of 41, and gave moments to 30 of 43 that have no magnetic order."}, "notes": ["The moments are spins alone, and a site's is that within a sphere whose radius is about 0.4 of its atom's shortest bond.", "A label such as Ce1 counts that element's sites, in the structure's order.", "The polarisation is averaged over about 0.1 eV.", "r²SCAN leaves the 4f electron of trivalent Ce at the Fermi level, which can make an insulator a metal. A partly filled 4f shell has several states in r²SCAN, and a calculation can end in one that is up to 0.1 eV per atom above the lowest.", "r²SCAN can give a metal moments that are too large, or that the real one lacks, and can choose the wrong order.", "The moment on Ce is the spin alone, without the orbital moment, which opposes the spin and is usually larger."], "caution": "Some of these results are doubtful; see the notes after them.", "structure": {"cell": {"a": 7.852, "c": 12.971}, "sites": [["Ce", "4c", 0, 0, 0], ["Ce", "16l", 0.1822, 0.6822, 0.1528], ["Si", "4a", 0, 0, 0.25], ["Si", "8h", 0.3882, 0.8882, 0]], "relaxed_in": "r²SCAN", "starting_structure": "a calculated one from the Materials Project"}, "values": {"magnetic_order": "ferromagnetic", "kind_of_order_is_decided_in_this_method": true, "net_moment_μB_per_formula_unit": 6.88, "magnetisation_T": 0.4, "site_moments_μB": {"Ce1": 1.17, "Ce2": 1.0, "Si1": -0.09, "Si2": -0.04}, "spin_polarisation_at_fermi_level_percent": 25, "list_of_orders": [{"order": "parallel spins", "energy_meV_per_magnetic_atom": 0}, {"order": "spins opposed in none of the Ce2–Ce2 pairs at 2.94 Å, half of the Ce1–Ce2 pairs at 3.49 Å and all of the Ce1–Ce1 pairs at 5.55 Å", "energy_meV_per_magnetic_atom": 28}, {"order": "spins opposed in none of the Ce2–Ce2 pairs at 2.94 Å, half of the Ce1–Ce2 pairs at 3.49 Å and none of the Ce1–Ce1 pairs at 5.55 Å", "energy_meV_per_magnetic_atom": 32}, {"order": "spins opposed in all of the Ce2–Ce2 pairs at 2.94 Å, none of the Ce1–Ce2 pairs at 3.49 Å and none of the Ce1–Ce1 pairs at 5.55 Å", "energy_meV_per_magnetic_atom": 57}]}, "ground_state": {"method": "r²SCAN", "program": "dft", "energy_above_hull_meV_per_atom": 0}, "notes_on_the_results": {"notes": ["By their coarse meshes of k-points, the list's energies can be several meV off.", "Learned potentials relaxed some other structures of this formula and put them higher, and DFT didn't calculate them, so one may still be lower.", "This is the lowest state found from 18 collinear starts. The list's distances and energies, per Ce, are from rougher runs with fewer k-points, on the structure relaxed from parallel spins. With the two compared states relaxed and with the full k-points, the best other state lies 27 meV per Ce higher. The list leaves out further states, from +37 up."]}}